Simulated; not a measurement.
{"film": "amorphous In–Ga–Zn oxide (In:Ga:Zn = 1:4:1)", "defect": "one added H", "method": "Plane-wave PAW DFT in VASP 6.6.1, with the potentials In_d, Ga_d_GW, Zn, O and H, at 450 eV, in a periodic amorphous cell of about 72 metal atoms, made self-consistent at the one k-point (¼, ¼, ¼). Each run begins with a rough one in PBEsol, which in a charged cell gives a BRMIX warning, as it starts from neutral atoms. Every run is a single point at a structure that r²SCAN relaxed in our DFT code, in a cell that a learned potential had quenched. A defect's structure is a minimum from a search about one site. It needn't be the lowest there, nor its charge the stable one. The cell has one defect for about 100 O, and a uniform background cancels any charge. Its O are matched to the perfect film's by the least movement, which also names any vacant site, and a distance from the defect is from the nearest of that site and its H. r²SCAN and LAK are meta-GGAs, and HSE06 is a screened hybrid. A shift is a core electron's binding energy, as XPS sees it, less its element's mean in the perfect cell. An initial-state shift has no hole, and is that of the depth of r²SCAN's 1s level, for the metals too. A shift with the hole comes from the cost in total energy of taking an electron from one atom's O 1s, In 3d, Ga 2p or Zn 2p shell and out of the cell, while the valence electrons relax, without spin, and the atoms and the other core electrons are held. That cost less the 1s level's depth is set against its mean over eight O, or two atoms of that metal, drawn at random from the perfect cell, and the difference is added to the initial-state shift. A defect's cell is aligned with the perfect one on the levels of the half of the atoms that lie furthest from the defect. The atoms described are any hydroxyl's O, the nearest metal to any H on metal and, where electrons are trapped, the nearby metal or pair of metals whose spheres gain most s electrons in r²SCAN. Beside an H, those must also match the metals that hold the electrons in our DFT code. If that leaves no O or no metal, the most changed one is added, which is that within 4 Å whose 1s level the defect moves most, up or down. In, Ga and Zn count as bonded to O within 2.65, 2.35 and 2.5 Å, and to H within 2.45, 2.2 and 2.25, and H to O within 1.3.", "film's_making": "The film is modelled by 8 cubic, periodic and stoichiometric cells of 174 atoms, with no surface and no hydrogen of their own. A learned potential cooled each from a melt, at 10 K/ps from 1,900 to 700 K, at no pressure. r²SCAN relaxed the cells to zero pressure, though a cube keeps a shear stress of about 1 GPa, and aged them: it put a vacancy (neutral, and +2) or a proton at each O, or a hydride beside each metal atom, relaxed, undid that and relaxed again, and kept any form that was over 0.04 eV lower with no O–O or metal–metal bond. A wider search can still find lower ones. A sputtered or ALD film isn't made so, and its structure may differ.", "known_errors": "An initial-state shift can have the wrong sign beside a defect: in our first 450 or so defects, r²SCAN's hole added 0.4 to 1.0 eV at a hydroxyl, and took 0.3 to 1.0 eV from a metal with trapped electrons, 0.2 ± 0.1 from a hydride's metal and 0.1 ± 0.2 from an O beside a vacancy. Beside a charged defect that was alone, with no free carriers, the shifts would be roughly 0.2 eV higher for each positive charge and lower for each negative one, which can be 100% of them, and that isn't added. The few drawn atoms leave the zero of the shifts with a hole unsure by about 0.04 eV, or 8% of a shift of 0.5 eV. In five defects' cells, a cutoff of 600 eV or four k-points moved r²SCAN's shifts by at most 0.01 eV, or 2% of their mean size. Between gases, such shifts were within about 5% of those of PySCF with all electrons, though each metal had only two or three gases. No larger cell was tried, and no second code has repeated a film.", "lab_check": "Against hydroxyls' measured O 1s shifts in eight crystalline hydroxides and oxyhydroxides, r²SCAN's were 14% (0.16 eV) off on average, mostly too small, which passes our bar of 25%. LAK's and HSE06's were 12% off. In amorphous InGaZnO₄, ZnGa₂O₄ and ZnAl₂O₄, seven separations of O 1s from a metal's line, less the same in that metal's own oxide, were 92% (0.23 eV) off in r²SCAN, which misses that bar, though the sources themselves scatter by 0.1 to 0.3 eV. The shifts of metal–metal bonds in GaSe and InSe had the right sign and were 33% too small, but are too few for a test. No shift at a vacancy or a hydride was checked.", "series": "XPS shifts: added H atoms in amorphous In–Ga–Zn oxide (In:Ga:Zn = 1:4:1)", "cell": {"name": "cell 1, site 108", "atoms_with_no_defect": "In12 Ga48 Zn12 O102", "side_Å": 12.91, "film's_density_g/cm³": 5.53}, "charge": "+1", "hydrogen_is": "a hydroxyl", "atoms_within_4_Å_of_the_defect_or_described_below,_by_their_numbers_in_this_cell,_xyz_in_Å": "H 174: 0.00 0.00 0.00; O 138: -0.94 -0.09 0.24; O 160: 1.00 1.46 1.50; O 127: 2.25 -0.87 -0.07; Ga 47: -2.11 1.19 -0.41; In 2: -1.37 -2.19 0.81; Ga 49: 0.34 0.17 2.73; O 87: 0.08 -1.60 2.31; O 108: 0.42 -0.65 -2.80; O 75: -0.09 -2.93 -0.73; O 165: -1.11 2.81 -0.46; In 5: 1.50 -2.11 -1.70; Ga 19: 0.13 3.03 1.03; Ga 43: 3.26 0.54 -0.64; O 122: 2.42 1.51 -2.00; O 100: -2.69 0.74 -2.13; O 124: -2.66 -2.31 -0.95; O 156: -3.39 1.10 0.86; Zn 69: 0.53 3.07 -2.10; Ga 24: 1.70 0.53 -3.45; Ga 16: 2.89 1.44 2.32", "atoms": [{"line": "O 1s of atom 138", "is": "a hydroxyl's O", "neighbours_(and_how_many_O_each_metal_has)": "Ga at 1.85 Å (4 O), In at 2.22 Å (6 O); H at 0.969 Å", "from_the_defect_Å": 0.97, "in_the_perfect_film": "Ga at 1.80 Å (4 O), Ga at 2.04 Å (5 O), In at 2.14 Å (6 O)", "moved_from_there_Å": 0.45, "initial-state_shift_in_r²SCAN_eV": 0.84, "of_which_the_change_from_the_perfect_film_eV": 1.44, "shift_with_the_hole_eV": {"r²SCAN": 1.61, "LAK": 1.73, "HSE06": 1.63}}, {"line": "Ga 2p of atom 49", "is": "the most changed metal within 4 Å", "neighbours": "O at 1.83, 1.84, 1.87 and 1.90 Å; nearest metal Ga at 2.87 Å", "from_the_defect_Å": 2.75, "in_the_perfect_film": "O at 1.87, 1.90, 1.92, 2.02 and 2.04 Å; nearest metal Ga at 2.96 Å", "moved_from_there_Å": 0.41, "initial-state_shift_in_r²SCAN_eV": 0.08, "of_which_the_change_from_the_perfect_film_eV": 0.45, "shift_with_the_hole_eV": {"r²SCAN": 0.12, "LAK": 0.11, "HSE06": 0.14}}], "other_atoms_within_4_Å": {"columns": "the atom (and its neighbours), its distance from the defect in Å, its initial-state shift in r²SCAN, and the change in that from the perfect film, in eV", "rows": ["O 160 (Ga3) 2.33 0.11 0.45", "O 127 (InGa2) 2.41 -0.01 0.23", "Ga 47 (4 O) 2.46 0.58 0.33", "In 2 (6 O) 2.71 -0.26 0.38", "O 87 (InGa2) 2.81 0.29 0.62", "O 108 (InGa2) 2.91 0.34 0.08", "O 75 (In2Ga) 3.02 -0.63 0.04", "O 165 (Ga3Zn) 3.06 1.40 0.08", "In 5 (5 O) 3.10 -0.24 0.02", "Ga 19 (4 O) 3.21 0.50 0.18", "Ga 43 (4 O) 3.37 0.10 0.08", "O 122 (InGa2Zn) 3.49 0.63 0.11", "O 100 (Ga3) 3.51 1.07 0.13", "O 124 (InGa2) 3.65 -0.37 -0.04", "O 156 (GaZn2) 3.67 0.07 0.20", "Zn 69 (5 O) 3.76 0.65 0.02", "Ga 24 (5 O) 3.88 0.17 0.07", "Ga 16 (5 O) 3.98 -0.08 0.34"]}, "initial-state_shifts_in_r²SCAN_of_the_cell's_101_O_other_than_a_hydroxyl's": {"mean_change_from_the_perfect_film_of_the_10_within_4_Å_eV": 0.19, "greatest_eV": {"here": 1.4, "at_the_same_sites_in_the_perfect_film": 1.32}, "number_over_+0.8_eV": {"here": 3, "at_the_same_sites_in_the_perfect_film": 2}}, "rough_addition_to_the_shifts_beside_the_defect_if_it_were_alone,_with_no_background_or_free_carriers,_as_a_point_charge_in_the_film's_calculated_static_permittivity_eV": 0.22, "mean_seconds_for_one_hole_on_16_vCPUs,_with_the_last_two_starting_from_r²SCAN's_orbitals": {"the start in PBEsol": 266, "r²SCAN": 517, "LAK": 461, "HSE06": 2855}, "run_times": ["r²SCAN ground state, with core levels and field gradients, in VASP, 2 runs (174 to 175 atoms): 453 to 726 s each on 16 vCPUs (AMD EPYC, Intel Xeon).", "single points with a core hole in r²SCAN, then LAK, then HSE06, in VASP, 2 runs (175 atoms): 3,410 to 4,791 s each on 16 vCPUs (AMD EPYC, Intel Xeon).", "LAK ground state, with core levels and field gradients, in VASP (175 atoms): 953 s on 16 vCPUs (Intel Xeon).", "HSE06 ground state, with core levels and field gradients, in VASP (175 atoms): 3,379 s on 16 vCPUs (Intel Xeon)."]}